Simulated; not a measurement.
{"formula": "GaAlAs2", "space_group": "P-4m2", "property": "a dopant's or impurity's charge states, levels and formation energy", "of": {"defect": "interstitial Ru"}, "series": ["Guests between the atoms in GaAlAs2 (P-4m2)", "Ru between the atoms in different crystals"], "results": {"r²SCAN": {"method": {"name": "r²SCAN supercell at one k-point, searched from several starting structures in PBEsol, corrected for its size, and set against HSE06's band edges, with the energies of the states that are stable or nearly so from a larger supercell of 96 atoms at four k-points", "program": "VASP 6.6.1 for the supercells and the alignment of the band edges, and our DFT code for the host's permittivities, gap in HSE06 and competing phases, with our own scripts for the search, the relaxations and the size correction", "known_error": "As it's run here, against 10 measured levels of interstitials (all in Si or Ge), this method was 0.08 eV off on average, or 7% of the gap (18% at worst), where guessing mid-gap is 27% off. Any that it didn't find in the gap (2) count as at its edge. That passed our mark. As it's run here, against 33 measured levels of 4d and 5d metals on a site (21 in Si or Ge), this method was 0.18 eV off on average, or 14% of the gap (35% at worst), and mostly too high, where guessing mid-gap is 26% off. Any that it didn't find in the gap (5) count as at its edge. That passed our mark. The tests of the method as it's run here weren't blind: the calculation, and our rules for which values count, were refined after results on those cases had been seen, though nothing was fitted to them. Formation energies were checked only for 8 interstitial 3d metals in Si, and were 0.43 eV (16%) from measured ones on average, and mostly too low.", "formation_energies": "They are VASP's, all lowered by 0.07 eV, which is our DFT code's difference from it on single points at a charge of 0, each with its own elements. That is because VASP's PAW files here are lighter."}, "values": {"host_band_gap_in_HSE06_eV": 1.85, "stable_charges": [2, 1, 0, -2], "transition_levels": [{"charges": "+2/+1", "above_valence_band_eV": 0.45, "below_conduction_band_eV": 1.4}, {"charges": "+1/0", "above_valence_band_eV": 0.78, "below_conduction_band_eV": 1.07}, {"charges": "0/-2", "above_valence_band_eV": 1.85, "below_conduction_band_eV": 0.0}], "formation_energy_with_fermi_level_at_valence_band_top_eV": {"+2": 1.89, "+1": 2.34, "0": 3.12, "-1": 5.19, "-2": 6.81}, "formation_energy_with_fermi_level_in_mid_gap_eV": 3.12, "growth_for_these_energies": {"favours_the_defect": "most", "chemical_potentials_from_elements_at_0_K_eV": {"Ru": -0.6}, "in_equilibrium_with": ["solid RuAs₂ from the Materials Project", "solid AlAs from the Materials Project", "solid Ru₂Al₃ from the Materials Project"]}, "unpaired_electrons": {"+2": 0, "+1": 1, "0": 2, "-2": 0}, "capture_of_a_carrier": {"check_of_the_relaxation_energy": {"method": "r²SCAN in VASP, on its own structures, corrected for each cell's size", "in_the_first_supercell_at_one_k_point_eV": 0.19, "in_96_atoms_with_four_k_points_eV": 0.17}, "charge_before": 1, "captures": "electron", "zero_phonon_line_eV": 1.07, "relaxation_energy_eV": 0.19, "mean_phonon_energy_meV": 26, "huang_rhys_factor": 7.2, "classical_barrier_to_nonradiative_capture_eV": 1.04, "emission_peak_if_radiative_eV": 0.88, "emission_width_at_300_K_eV": 0.24}}, "bader_charges": {"method": "Bader's partition of r²SCAN's density in our DFT code, on VASP's structures and spins, in units of e. They are usually much smaller than formal charges.", "by_the_cell's_charge": {"+2": {"guest": -0.12, "nearest_neighbours": [{"element": "Ga", "count": 2, "mean_charge": 0.79, "in_the_perfect_crystal": 0.79}, {"element": "Al", "count": 2, "mean_charge": 2.15, "in_the_perfect_crystal": 2.11}, {"element": "As", "count": 6, "mean_charge": -1.3, "in_the_perfect_crystal": -1.45}]}, "+1": {"guest": -0.23, "nearest_neighbours": [{"element": "Ga", "count": 2, "mean_charge": 0.77, "in_the_perfect_crystal": 0.79}, {"element": "Al", "count": 2, "mean_charge": 2.14, "in_the_perfect_crystal": 2.11}, {"element": "As", "count": 6, "mean_charge": -1.34, "in_the_perfect_crystal": -1.45}]}, "0": {"guest": -0.36, "nearest_neighbours": [{"element": "Ga", "count": 2, "mean_charge": 0.75, "in_the_perfect_crystal": 0.79}, {"element": "Al", "count": 2, "mean_charge": 2.13, "in_the_perfect_crystal": 2.11}, {"element": "As", "count": 6, "mean_charge": -1.39, "in_the_perfect_crystal": -1.45}]}, "−2": {"guest": -1.08, "nearest_neighbours": [{"element": "Ga", "count": 2, "mean_charge": 0.66, "in_the_perfect_crystal": 0.78}, {"element": "Al", "count": 2, "mean_charge": 2.11, "in_the_perfect_crystal": 2.11}, {"element": "As", "count": 3, "mean_charge": -1.43, "in_the_perfect_crystal": -1.45}]}}}, "second_code": {"method": "Our DFT code repeated the stable states in r²SCAN as single points on VASP's structures and spins, with its own PAW files and its own energies of the elements. It then searched each for a lower electronic state, with the spin free and the atoms held. The structures, the band edges, any change in a larger supercell and any hydrogen-like estimate are taken from the first calculation, so those aren't checked.", "levels_above_valence_band": {"(+2/+1)": {"VASP_eV": 0.45, "dft_eV": 0.42, "difference_as_percent_of_the_gap": -1.6}, "(+1/0)": {"VASP_eV": 0.78, "dft_eV": 0.75, "difference_as_percent_of_the_gap": -1.5}, "(0/−2)": {"VASP_eV": 1.85, "dft_eV": 1.87, "difference_as_percent_of_the_gap": 1.1}}, "formation_energy_from_the_elements_in_mid_gap": {"VASP_eV": 2.59, "dft_eV": 2.52, "difference_as_percent": -2.5}, "search_by_charge": {"+2": "It found no state more than 0.05 eV lower.", "+1": "It found no state more than 0.05 eV lower.", "0": "It found no state more than 0.05 eV lower.", "−2": "It found no state more than 0.05 eV lower."}}, "g0w0": {"method": "Our DFT code ran G₀W₀ from r²SCAN, without spin–orbit coupling, on the host's own cell, with a k-mesh of 4×4×3, and on the defect's closed shells, with the supercell's 48 sites and one k-point. A closed shell's quasiparticle gives the level with the atoms held, and our own code corrects that for the cell's size, taking its charge as a point. VASP's energy of the relaxation that follows is added where an electron leaves, and subtracted where one arrives. A level that takes several electrons at once is the mean of its steps. These levels weren't converged in the cell's size or checked against measurements, and a d or f level can depend strongly on the functional from which G₀W₀ starts.", "host's_gap_eV": 2.04, "levels": {"(+2/+1)": {"r²SCAN's_level_as_percent_of_HSE06's_gap": 24, "G₀W₀'s_level_above_its_valence_band_eV": 0.57, "as_percent_of_its_gap": 28, "steps": [{"from_charge": 2, "to_charge": 1, "G₀W₀'s_level_with_the_atoms_held_eV": 0.66, "r²SCAN's_relaxation_energy_eV": 0.17, "change_in_a_larger_supercell_eV": 0.07}]}}}}, "HSE06": {"method": {"name": "HSE06 supercell at one k-point, with the atoms relaxed from where r²SCAN left them after a search in PBEsol, and corrected for its size, with r²SCAN's changes of energy in a larger supercell of 96 atoms at four k-points", "program": "Our DFT code, after the semilocal runs in VASP 6.6.1, with our own scripts for the search, the relaxations and the size correction", "known_error": "As it's run here, against 9 measured levels of interstitials (all in Si or Ge), this method was 0.13 eV off on average, or 12% of the gap (28% at worst), where guessing mid-gap is 26% off. Any that it didn't find in the gap (2) count as at its edge. That missed our pass mark, since it lacked over a fifth of the levels. It gave no value for 1 more. As it's run here, against 33 measured levels of 4d and 5d metals on a site (21 in Si or Ge), this method was 0.12 eV off on average, or 10% of the gap (32% at worst), and mostly too high, where guessing mid-gap is 26% off. Any that it didn't find in the gap (6) count as at its edge. That passed our mark. The tests of the method as it's run here weren't blind: the calculation, and our rules for which values count, were refined after results on those cases had been seen, though nothing was fitted to them."}, "values": {"host_band_gap_eV": 1.85, "stable_charges": [2, 1, 0], "transition_levels": [{"charges": "+2/+1", "above_valence_band_eV": 0.37, "below_conduction_band_eV": 1.48}, {"charges": "+1/0", "above_valence_band_eV": 0.77, "below_conduction_band_eV": 1.07}], "capture_of_a_carrier": {"check_of_the_relaxation_energy": {"method": "r²SCAN in VASP, on its own structures, corrected for each cell's size", "in_the_first_supercell_at_one_k_point_eV": 0.19, "in_96_atoms_with_four_k_points_eV": 0.17}, "charge_before": 1, "captures": "electron", "zero_phonon_line_eV": 1.07, "relaxation_energy_eV": 0.21, "mean_phonon_energy_meV": 24, "huang_rhys_factor": 8.6, "classical_barrier_to_nonradiative_capture_eV": 0.89, "emission_peak_if_radiative_eV": 0.87, "emission_width_at_300_K_eV": 0.25}}, "second_code": {"method": "For a random sample, VASP repeated this study in HSE06 with its own PAW files, from the same structures of r²SCAN's, which it relaxed. It shares the host's gap, the step from the supercell's k-point to the valence-band top, the permittivity and r²SCAN's changes in a larger supercell. It tried only the spins that r²SCAN had, and made no search for a lower state.", "levels_above_valence_band": {"(+2/+1)": {"dft_eV": 0.37, "VASP_eV": 0.4, "difference_as_percent_of_the_gap": 1.6}, "(+1/0)": {"dft_eV": 0.77, "VASP_eV": 0.79, "difference_as_percent_of_the_gap": 1.2}}, "formation_energy_from_the_elements_in_mid_gap": {"dft_eV": 2.08, "VASP_eV": 2.1, "difference_as_percent": 0.9}}}, "DD-RSH-CAM": {"method": {"name": "DD-RSH-CAM supercell at one k-point, with the atoms relaxed from where r²SCAN left them after a search in PBEsol, and corrected for its size, with r²SCAN's changes of energy in a larger supercell of 96 atoms at four k-points", "program": "Our DFT code, after the semilocal runs in VASP 6.6.1, with our own scripts for the search, the relaxations and the size correction", "known_error": "As it's run here, against 9 measured levels of interstitials (all in Si or Ge), this method was 0.23 eV off on average, or 20% of the gap (54% at worst), and mostly too high, where guessing mid-gap is 26% off. Any that it didn't find in the gap (2) count as at its edge. That missed our pass mark, since it lacked over a fifth of the levels. It gave no value for 1 more. As it's run here, against 31 measured levels of 4d and 5d metals on a site (21 in Si or Ge), this method was 0.17 eV off on average, or 13% of the gap (32% at worst), and mostly too high, where guessing mid-gap is 25% off. Any that it didn't find in the gap (6) count as at its edge. That passed our mark. It gave no value for 2 more. The tests of the method as it's run here weren't blind: the calculation, and our rules for which values count, were refined after results on those cases had been seen, though nothing was fitted to them."}, "values": {"host_band_gap_eV": 2.01, "stable_charges": [2, 1, 0], "transition_levels": [{"charges": "+2/+1", "above_valence_band_eV": 0.33, "below_conduction_band_eV": 1.68}, {"charges": "+1/0", "above_valence_band_eV": 0.7, "below_conduction_band_eV": 1.31}], "capture_of_a_carrier": {"check_of_the_relaxation_energy": {"method": "r²SCAN in VASP, on its own structures, corrected for each cell's size", "in_the_first_supercell_at_one_k_point_eV": 0.19, "in_96_atoms_with_four_k_points_eV": 0.17}, "charge_before": 1, "captures": "electron", "zero_phonon_line_eV": 1.31, "relaxation_energy_eV": 0.23, "mean_phonon_energy_meV": 24, "huang_rhys_factor": 9.2, "classical_barrier_to_nonradiative_capture_eV": 1.3, "emission_peak_if_radiative_eV": 1.08, "emission_width_at_300_K_eV": 0.26}}, "second_code": {"method": "For a random sample, VASP repeated this study in DD-RSH-CAM with its own PAW files, from the same structures of r²SCAN's, which it relaxed. It shares the host's gap, the step from the supercell's k-point to the valence-band top, the permittivity and r²SCAN's changes in a larger supercell. It tried only the spins that r²SCAN had, and made no search for a lower state."}}}, "agreement": "The functionals r²SCAN, HSE06 and DD-RSH-CAM agree that this defect can turn positive (a donor level), but not on whether it can also turn negative (an acceptor level): in r²SCAN it is stable at a charge of +2, +1, 0 and −2; in HSE06 and DD-RSH-CAM at +2, +1 and 0. A level counts here however deep it is, and needn't dope the crystal. Of the levels that can be compared, (+2/+1) differs most: r²SCAN, HSE06 and DD-RSH-CAM put it 24%, 20% and 16% of the way up their gaps, and differ by 8% of the gap. These results aren't independent: the hybrids start from r²SCAN's structures and spins, or from each other's, and try no other charge, and r²SCAN takes HSE06's band edges.", "formation_energy_from_the_elements_in_mid_gap": {"about": "The guest comes from its element at 0 K, and any atom that it replaces returns to its own, so no compound limits their chemical potentials. The Fermi level is in the middle of HSE06's gap, and each method has its own lowest charge there. The elements have r²SCAN's structures and magnetic orders in each method, but for weak moments and moves worth under 0.05 eV, and any change that r²SCAN found in a larger supercell is added in each. Unless it's noted otherwise, the r²SCAN and rev-vdW-DF2 values are VASP's, shifted by our DFT code's difference from it on single points in r²SCAN. The HSE06 value comes from the same code and supercells as its levels, with no dispersion forces. The rev-vdW-DF2 value comes from single points in VASP on r²SCAN's structures and spins, at each charge within 0.5 eV of the lowest in r²SCAN. HSE06's and rev-vdW-DF2's formation energies haven't been checked against measurements. The charge in mid-gap is 0 in r²SCAN, 0 in HSE06, +1 in rev-vdW-DF2. HSE06's value rests on elemental Ru, and a hybrid is poorly suited to a metal with partly filled d bands.", "r²SCAN": {"program": "VASP, shifted towards our DFT code", "charge": 0, "energy_eV": 2.52}, "HSE06": {"program": "our DFT code", "charge": 0, "energy_eV": 2.08, "by_charge_with_fermi_level_at_valence_band_top_eV": {"+2": 0.95, "+1": 1.31, "0": 2.08}}, "rev-vdW-DF2": {"program": "VASP, shifted towards our DFT code", "charge": 1, "energy_eV": 2.79}, "agreement": {"on_the_sign": "they agree", "spread_eV": 0.71, "spread_as_percent_of_the_mean_size": 29}}, "explaining_quantities": {"about": "These are for the first supercell, and the charges that came out stable, except those whose energy is only an estimate. Each functional relaxes from the last one's structure, and stops once it's predicted to gain under 8 meV more (16 in r²SCAN, after its first step), so distances may be a few hundredths of an Å off its own minimum, or still the last one's. One k-point can split bonds that should be equal, by as much as 6% for a soft centre in a narrow gap, and so a splitting of that size doesn't show a real distortion. A guest's move off its site may be false too. Orbitals are Kohn–Sham ones at the supercell's one k-point, which misses the band edges, and count from that functional's own valence-band top with no correction for the cell's charge, so they aren't transition levels. The nearest atoms needn't all be bonded.", "host_band_edges_on_r²SCAN's_structure_with_the_mean_potentials_aligned": {"r²SCAN": {"valence_band_top_eV": 0.0, "conduction_band_bottom_eV": 1.45}, "HSE06": {"valence_band_top_eV": -0.2, "conduction_band_bottom_eV": 1.65}}, "host_static_permittivity_in_r²SCAN_principal_values": [11.8, 11.8, 11.8], "r²SCAN": {"moments_and_shares": "within VASP's atomic spheres", "by_charge": {"+2": {"nearest_atoms_Å": {"Al": [2.59, 2.6], "Ga": [2.61, 2.63], "As": [2.76, 2.78, 2.79, 2.79, 2.8, 2.82]}, "largest_move_of_a_host_atom_Å": 0.17, "the_cell's_moment_μB": 0, "highest_filled_orbital": {"eV": -0.24, "percent_on_the_guest": 5}, "lowest_empty_orbital": {"eV": 0.73, "percent_on_the_guest": 60}}, "+1": {"nearest_atoms_Å": {"Ga": [2.56, 2.58], "Al": [2.57, 2.57], "As": [2.76, 2.77, 2.78, 2.79, 2.9, 2.94]}, "largest_move_of_a_host_atom_Å": 0.16, "the_cell's_moment_μB": 1, "moment_on_the_guest_μB": 0.78, "highest_filled_orbital": {"eV": 0.38, "percent_on_the_guest": 58}, "lowest_empty_orbital": {"eV": 0.99, "percent_on_the_guest": 59}}, "0": {"nearest_atoms_Å": {"Ga": [2.53, 2.54], "Al": [2.53, 2.53], "As": [2.85, 2.85, 2.86, 2.86, 2.87, 2.88]}, "largest_move_of_a_host_atom_Å": 0.09, "the_cell's_moment_μB": 2, "moment_on_the_guest_μB": 1.49, "highest_filled_orbital": {"eV": 0.74, "percent_on_the_guest": 58}, "lowest_empty_orbital": {"eV": 1.9, "percent_on_the_guest": 60}}, "-2": {"nearest_atoms_Å": {"Ga": [2.43, 2.47], "Al": [2.43, 2.56], "As": [2.48, 2.51, 2.55]}, "largest_move_of_a_host_atom_Å": 1.34, "the_cell's_moment_μB": 0, "highest_filled_orbital": {"eV": 0.82, "percent_on_the_guest": 46}, "lowest_empty_orbital": {"eV": 2.09, "percent_on_the_guest": 31}}}}, "HSE06": {"moments_and_shares": "Hirshfeld's and Voronoi's, in our DFT code", "by_charge": {"+2": {"nearest_atoms_Å": {"Al": [2.6, 2.6], "Ga": [2.63, 2.65], "As": [2.75, 2.77, 2.77, 2.77, 2.78, 2.8]}, "largest_move_of_a_host_atom_Å": 0.19, "the_cell's_moment_μB": 0, "highest_filled_orbital": {"eV": -0.28, "percent_on_the_guest": 2}, "lowest_empty_orbital": {"eV": 1.24, "percent_on_the_guest": 43}}, "+1": {"nearest_atoms_Å": {"Ga": [2.57, 2.6], "Al": [2.57, 2.57], "As": [2.75, 2.76, 2.77, 2.78, 2.9, 2.94]}, "largest_move_of_a_host_atom_Å": 0.17, "the_cell's_moment_μB": 1, "moment_on_the_guest_μB": 0.75, "highest_filled_orbital": {"eV": 0.17, "percent_on_the_guest": 33}, "lowest_empty_orbital": {"eV": 1.57, "percent_on_the_guest": 42}}, "0": {"no_atom_moved_in_this_functional": true, "nearest_atoms_Å": {"Ga": [2.53, 2.54], "Al": [2.53, 2.53], "As": [2.85, 2.85, 2.86, 2.86, 2.87, 2.88]}, "largest_move_of_a_host_atom_Å": 0.09, "the_cell's_moment_μB": 2, "moment_on_the_guest_μB": 1.46, "highest_filled_orbital": {"eV": 0.57, "percent_on_the_guest": 35}, "lowest_empty_orbital": {"eV": 2.44, "percent_on_the_guest": 15}}}}, "DD-RSH-CAM": {"moments_and_shares": "Hirshfeld's and Voronoi's, in our DFT code", "by_charge": {"+2": {"nearest_atoms_Å": {"Al": [2.6, 2.61], "Ga": [2.64, 2.66], "As": [2.74, 2.76, 2.76, 2.76, 2.77, 2.8]}, "largest_move_of_a_host_atom_Å": 0.2, "the_cell's_moment_μB": 0, "highest_filled_orbital": {"eV": -0.28, "percent_on_the_guest": 2}, "lowest_empty_orbital": {"eV": 1.46, "percent_on_the_guest": 42}}, "+1": {"nearest_atoms_Å": {"Al": [2.57, 2.57], "Ga": [2.58, 2.6], "As": [2.75, 2.76, 2.76, 2.77, 2.89, 2.94]}, "largest_move_of_a_host_atom_Å": 0.17, "the_cell's_moment_μB": 1, "moment_on_the_guest_μB": 0.83, "highest_filled_orbital": {"eV": -0.01, "percent_on_the_guest": 26}, "lowest_empty_orbital": {"eV": 1.73, "percent_on_the_guest": 41}}, "0": {"nearest_atoms_Å": {"Al": [2.53, 2.53], "Ga": [2.54, 2.54], "As": [2.84, 2.85, 2.85, 2.86, 2.86, 2.88]}, "largest_move_of_a_host_atom_Å": 0.09, "the_cell's_moment_μB": 2, "moment_on_the_guest_μB": 1.56, "highest_filled_orbital": {"eV": 0.35, "percent_on_the_guest": 28}, "lowest_empty_orbital": {"eV": 2.51, "percent_on_the_guest": 6}}}}}, "structure": {"host": {"relaxed_in": "r²SCAN", "relaxed_by": "our DFT code", "cell": {"a": 4.014, "c": 5.669}, "sites": [["Ga", "1a", 0, 0, 0], ["Al", "1c", 0.5, 0.5, 0.5], ["As", "2g", 0, 0.5, 0.2507]], "starting_structure": "an ordered model of a disordered alloy, made by putting other elements into a structure from the Materials Project or the Crystallography Open Database and relaxing it with the learned potential PET-OMat"}, "defect_in_r²SCAN": {"supercell_vectors_Å": [[-4.014, -8.028, -5.669], [4.014, -8.028, 5.669], [-8.028, 4.014, 5.669]], "the_16_nearest_atoms_from_the_guest_by_charge_Å": {"+2": [["Al", 0.01, -2.1, 1.52], ["Al", 0.05, 2.12, 1.5], ["Ga", -2.13, -0.01, -1.51], ["Ga", 2.14, -0.02, -1.54], ["As", -1.93, 1.98, 0.02], ["As", 0.01, 0.02, 2.78], ["As", 1.96, -1.98, 0.0], ["As", -1.98, -1.96, 0.04], ["As", 2.0, 1.96, -0.02], ["As", -0.02, -0.01, -2.82], ["Al", -3.99, 1.95, 1.42], ["Ga", -1.97, -4.0, -1.41], ["Ga", -1.95, 4.01, -1.44], ["Al", 4.01, -1.98, 1.4], ["Ga", 2.06, 0.0, 4.22], ["Al", 4.03, 1.96, 1.43]], "+1": [["Ga", -2.05, -0.01, -1.53], ["Al", 0.04, 2.05, 1.54], ["Al", 0.01, -2.05, 1.56], ["Ga", 2.07, -0.01, -1.55], ["As", -1.93, 1.98, 0.03], ["As", 1.94, -1.98, 0.01], ["As", -1.97, -1.96, 0.05], ["As", 1.98, 1.97, -0.01], ["As", 0.01, 0.01, 2.9], ["As", 0.0, 0.0, -2.94], ["Ga", -1.96, -3.99, -1.39], ["Al", -3.98, 1.96, 1.43], ["Al", 3.98, -1.96, 1.43], ["Ga", -1.95, 4.0, -1.4], ["Ga", 1.95, -4.01, -1.43], ["Al", 4.0, 1.97, 1.43]], "0": [["Ga", -2.07, 0.0, -1.45], ["Al", 0.01, -2.06, 1.47], ["Al", 0.01, 2.06, 1.47], ["Ga", 2.07, -0.01, -1.46], ["As", 0.02, 0.01, 2.85], ["As", -2.01, -2.02, 0.04], ["As", -2.01, 2.03, 0.03], ["As", 2.02, 2.02, 0.02], ["As", 2.02, -2.04, 0.02], ["As", -0.01, 0.0, -2.88], ["Ga", -1.99, -4.01, -1.39], ["Ga", 2.0, 4.01, -1.42], ["Ga", -1.99, 4.02, -1.4], ["Al", 0.0, 2.01, -4.25], ["Al", -4.01, 1.99, 1.44], ["Al", 0.0, -2.03, -4.25]], "-2": [["Ga", -1.06, -2.08, 0.66], ["Al", -1.94, 0.01, -1.46], ["Ga", -1.08, 2.13, 0.63], ["As", -1.11, 0.07, 2.22], ["As", 1.16, -2.01, -0.96], ["As", 1.1, 2.1, -0.93], ["Al", 1.03, 0.05, -2.34], ["As", 2.96, 0.05, 2.0], ["Al", 0.96, 0.05, 3.46], ["Ga", 3.03, -1.98, 0.6], ["Ga", 3.02, 2.06, 0.55], ["As", -3.05, -2.07, -0.79], ["As", -3.07, 2.1, -0.81], ["As", -0.98, 0.02, -3.73], ["As", -1.0, -4.03, 2.05], ["Al", -3.12, 0.04, 3.46]]}}}, "notes": {"on all the methods": ["Charges from +4 to −2 were calculated, in a supercell of 48 atoms whose images lie 10.6 Å apart. There, at one mean-value k-point, away from Γ, VASP relaxed 112 defect structures with PBEsol, and then, with r²SCAN, the best at each charge that the defect held. A relaxation stops, often at its first step in the second functional, once it is predicted to gain under 4 meV more in the first or 8 meV in the second (16 after its first step), and that gain is counted. One that runs out of steps may have up to 50 meV left. The size correction (after Kumagai and Oba) uses a static permittivity of 11.8. Of the structures in PBEsol, 52 began from random places, at charges of +2, +1, 0, −1 and −2. Where PBEsol left other forms near the best there, the lowest few were relaxed in r²SCAN too. Last, six in PBEsol began from the best structure of a nearby charge. That stage, with its finds carried to nearby charges, lowered the first supercell's own state by 0.10 eV at −1 and 0.30 eV at −2.", "Only its likeliest places and some random ones were calculated, so a lower one may have been missed.", "A guest that takes a host atom's site, and leaves that atom between the others, can count as this defect too, but the search often misses such forms. The values aren't compared with those of the two as separate defects, which may cost less.", "Only the nearest neighbours are listed, so longer bonds may be left out.", "Every value leaves out spin–orbit coupling, which in r²SCAN narrows the host's gap by 0.10 eV (7%).", "The host was relaxed with its symmetry kept. On a coarser k-mesh that both codes took, VASP's gap with the supercell's PAW files differs from our DFT code's in HSE06 by −0.003 eV (−0.2%), and in DD-RSH-CAM by −0.003 eV (−0.2%).", "DD-RSH-CAM's share of exact exchange comes from the electronic permittivity in r²SCAN, and wasn't made self-consistent. Fitted to the screening in the random-phase approximation on r²SCAN's bands, its inverse range is 1.20 Å⁻¹.", "The search can still miss a lower structure. In 91 settled defects of a random sample, twelve further random starting structures at each charge that they held lowered the least energy at some Fermi level by over 0.1 eV in 11, in r²SCAN's first supercell. The median of those falls was 0.4 eV (17% of the gap), and the largest 1.9 eV. Counting unstable charges too, 27 of 424 states fell by over 0.1 eV. This record's values include no such further random structures.", "At a charge of −1 and −2, the stage with random starts replaced the search's earlier state, for a gain of under 0.5 eV. That earlier state didn't go on to any larger supercell or hybrid, where it could be the lower. ", "To scale any error here, 0.1 eV is 5.4% of this crystal's gap in HSE06. The tests and other runs of ours that the methods' notes cite mostly used earlier builds of the programs."], "on r²SCAN": ["Aligned by the mean electrostatic potential, HSE06's valence-band top lies 0.20 eV below r²SCAN's, and its conduction-band bottom 0.19 eV above r²SCAN's, whose gap is 1.45 eV with the supercell's settings. Unless it is said below, a deep level stays put while those edges move, so its depth changes by that edge's shift.", "With r²SCAN, VASP also relaxed the states that are stable or nearly so in a larger supercell, of 96 atoms whose images lie 13.9 Å apart, and corrected them likewise. That changed their energies by +0.09 eV at +2, +0.17 eV at +1, +0.03 eV at 0, +0.07 eV at −1 and +0.12 eV at −2. In that cell they and the perfect crystal were last relaxed with four k-points in place of one, which by itself changed their energies by up to 0.16 eV. The results include those changes, while the structures and the relaxation that follows a capture are the first cell's. Any other charge takes the change of the nearest one that was repeated. Counting from the valence-band top, the first cell alone gave (+2/+1) at 0.38 eV; (+1/0) at 0.91 eV; (0/−2) at 1.80 eV. A still larger cell might move (+1/0) by up to as much again, either way.", "The level (0/−2) takes more than one electron at once (negative U), and there the charge −1 lies 0.23 eV higher.", "At a charge of +2, it has 2 Al at 2.59 Å, 2 Ga at 2.62 Å and 6 As at 2.76 to 2.82 Å. At a charge of +1, with one unpaired electron and 82% of the atoms' spin on one Ru, it has 2 Ga at 2.56 to 2.58 Å, 2 Al at 2.57 Å and 6 As at 2.76 to 2.94 Å. At a charge of 0, with two unpaired electrons and 84% of the atoms' spin on one Ru, it has 2 Ga at 2.53 Å, 2 Al at 2.53 Å and 6 As at 2.85 to 2.88 Å. At a charge of −2, it has 2 Ga at 2.43 to 2.47 Å, 2 Al at 2.43 to 2.56 Å and 3 As at 2.48 to 2.55 Å, and one Al atom has moved 1.3 Å towards it.", "These energies put the crystal 4 meV per atom above its competing phases of other formulas, which is within the functional's error, so it is taken as level with them, which narrows the chemical potentials' range or fixes them. From its element at 0 K, whatever else that would form, it costs 0.60 eV less.", "At a charge of +1 the defect can capture an electron from the conduction-band bottom, which frees 1.07 eV. The atoms then move, by 2.6 amu^½ Å in mass-weighted distance, and give 0.19 eV to phonons, so the emission peaks at 0.88 eV. Of that relaxation, 0.03 eV is the correction for the cell's size, mostly for the ions' polarisation beyond it. The motion and its forces are only those within the cell. By the forces that set off that motion, the phonons' mean energy is 26 meV, and so the Huang–Rhys factor is 7.2. That makes the band 0.16 eV wide at half its height in the cold, and 0.24 eV at 300 K. The two states' parabolas cross 1.0 eV up, which is the classical barrier to capture without light. Any error in HSE06's gap passes into these energies. Stiff modes rule the phonons' mean energy, so the Huang–Rhys factor is a lower bound. This isn't the light of a transition within Ru's own d or f shells, which wasn't calculated. In our tests of an earlier version of this method in GaN, emission peaks were 0.15 to 0.9 eV too low, or 4 to 26% of its gap.", "Where Ru has a partly filled d or f shell, its levels are less sure, since r²SCAN misplaces such a shell. That near the conduction-band bottom, and at so high a charge, (0/−2) may not lie in the gap at all, given the error of the correction for the cell's size.", "With the Fermi level at the valence-band top, the formation energy is 3.62 eV at a charge of +4 and 3.24 eV at +3. By these runs those charges are never stable, and in a larger cell the defect may not keep them.", "The level (0/−2) lies inside r²SCAN's own conduction band, and would leave the gap if it moved with that edge to HSE06's.", "The chemical potentials rest on energies at 0 K in r²SCAN, by our DFT code, of the elements, the host and any competing phases, each relaxed within its symmetry and searched for lower magnetic states in small cells. Those phases were picked from lists of known and predicted crystals by earlier calculations and learned potentials' estimates, so one may have been missed. Unmeasured cells that seem to be only the host with a little of the guest weren't counted."], "on HSE06": ["Our DFT code then relaxed the perfect cell and eight of the defect's structures in HSE06, on the same lattice. The perfect cell's atoms hardly moved. The valence-band top and the gap of 1.85 eV are HSE06's by our DFT code for the crystal's own cell, whose atoms were relaxed likewise, but on a k-mesh and with its symmetry kept. That hardly changed the gap.", "At each structure's end our DFT code searched for a lower electronic state, with the net spin free. The atoms were held in that search, so it can miss a state that is lower only once they have moved. For the states that count it found none more than 0.03 eV lower.", "With r²SCAN, VASP also relaxed the states that are stable or nearly so in a larger supercell, of 96 atoms whose images lie 13.9 Å apart, and corrected them likewise. That changed their energies by +0.09 eV at +2, +0.17 eV at +1, +0.03 eV at 0, +0.07 eV at −1 and +0.12 eV at −2. In that cell they and the perfect crystal were last relaxed with four k-points in place of one, which by itself changed their energies by up to 0.16 eV. HSE06 wasn't run in that cell, and its energies at those charges are given the same changes. A still larger cell might move a level by up to as much again, either way. Any other charge takes the change of the nearest one that was repeated.", "As the Fermi level rises through the gap, the defect's charge goes from +2 to +1, then 0. (+2/+1) lies 0.37 eV above the valence-band top and 1.48 eV below the conduction-band bottom. (+1/0) lies 0.77 eV above the valence-band top and 1.07 eV below the conduction-band bottom. No negative state was found to be stable in the gap (though the crossing (0/−2) lies only 0.11 eV inside the conduction band).", "Counting from the valence-band top, the study from r²SCAN's energies, in the same gap, has (+2/+1) at 0.45 eV; (+1/0) at 0.78 eV; (0/−2) at 1.85 eV.", "At a charge of +2, it has 2 Al at 2.60 Å, 2 Ga at 2.64 Å and 6 As at 2.75 to 2.80 Å. At a charge of +1, with one unpaired electron and 72% of the atoms' spin on one Ru, it has 2 Ga at 2.57 to 2.60 Å, 2 Al at 2.57 Å and 6 As at 2.75 to 2.94 Å. At a charge of 0, with two unpaired electrons and 73% of the atoms' spin on one Ru, it has 2 Ga at 2.53 Å, 2 Al at 2.53 Å and 6 As at 2.85 to 2.88 Å.", "At a charge of −2 it can rearrange, but the best such structure that was found misses being stable by 0.21 eV where it comes nearest: it has 2 Al at 2.41 to 2.54 Å, 2 Ga at 2.43 to 2.47 Å and 3 As at 2.47 to 2.53 Å, and one Al atom has moved 1.4 Å towards it.", "The defect's own relaxation in HSE06 gained 0.03 eV at +4, 0.01 eV at +3, 0.01 eV at +2, 0.01 eV at +1, 0.00 eV at 0, 0.01 eV at −1 and 0.02 eV at −2.", "At a charge of +1 the defect can capture an electron from the conduction-band bottom, which frees 1.07 eV. The atoms then move, by 2.9 amu^½ Å in mass-weighted distance, and give 0.21 eV to phonons, so the emission peaks at 0.87 eV. Of that relaxation, 0.03 eV is the correction for the cell's size, mostly for the ions' polarisation beyond it. The motion and its forces are only those within the cell. By the forces that set off that motion, the phonons' mean energy is 24 meV, and so the Huang–Rhys factor is 8.6. That makes the band 0.17 eV wide at half its height in the cold, and 0.25 eV at 300 K. The two states' parabolas cross 0.89 eV up, which is the classical barrier to capture without light. Any error in HSE06's gap passes into these energies. Stiff modes rule the phonons' mean energy, so the Huang–Rhys factor is a lower bound. This isn't the light of a transition within Ru's own d or f shells, which wasn't calculated. This hybrid's light, as it's calculated here, wasn't checked against measurement.", "Where Ru has a partly filled d or f shell, its levels are less sure, since its starting structures and spins come from semilocal functionals, and a hybrid too can misplace such a shell."], "on DD-RSH-CAM": ["Our DFT code then relaxed the perfect cell and eight of the defect's structures in DD-RSH-CAM, on the same lattice. The perfect cell's atoms moved by up to 0.01 Å, which gained 0.01 eV, and the defect's structures were given the same moves beforehand. The valence-band top and the gap of 2.01 eV are DD-RSH-CAM's by our DFT code for the crystal's own cell, whose atoms were relaxed likewise, but on a k-mesh and with its symmetry kept. That narrowed the gap by 0.01 eV. DD-RSH-CAM's share of exact exchange falls from 100% at short range to 10% at long range, which is the inverse of the crystal's electronic permittivity, and is half way between at 0.4 Å.", "At each structure's end our DFT code searched for a lower electronic state, with the net spin free. The atoms were held in that search, so it can miss a state that is lower only once they have moved. For the states that count it found none more than 0.03 eV lower.", "With r²SCAN, VASP also relaxed the states that are stable or nearly so in a larger supercell, of 96 atoms whose images lie 13.9 Å apart, and corrected them likewise. That changed their energies by +0.09 eV at +2, +0.17 eV at +1, +0.03 eV at 0, +0.07 eV at −1 and +0.12 eV at −2. In that cell they and the perfect crystal were last relaxed with four k-points in place of one, which by itself changed their energies by up to 0.16 eV. DD-RSH-CAM wasn't run in that cell, and its energies at those charges are given the same changes. A still larger cell might move a level by up to as much again, either way. Any other charge takes the change of the nearest one that was repeated.", "As the Fermi level rises through the gap, the defect's charge goes from +2 to +1, then 0. (+2/+1) lies 0.33 eV above the valence-band top and 1.68 eV below the conduction-band bottom. (+1/0) lies 0.70 eV above the valence-band top and 1.31 eV below the conduction-band bottom. No negative state was found to be stable in the gap (though the crossing (0/−2) lies only 0.18 eV inside the conduction band).", "Counting from the valence-band top, the study from r²SCAN's energies, in HSE06's gap of 1.8 eV, has (+2/+1) at 0.45 eV; (+1/0) at 0.78 eV; (0/−2) at 1.85 eV. That puts (+2/+1) 1.39 eV, (+1/0) 1.07 eV and (0/−2) 0.00 eV below HSE06's conduction-band bottom.", "At a charge of +2, it has 2 Al at 2.61 Å, 2 Ga at 2.65 Å and 6 As at 2.74 to 2.80 Å. At a charge of +1, with one unpaired electron and 75% of the atoms' spin on one Ru, it has 2 Al at 2.57 Å, 2 Ga at 2.58 to 2.60 Å and 6 As at 2.75 to 2.94 Å. At a charge of 0, with two unpaired electrons and 78% of the atoms' spin on one Ru, it has 2 Al at 2.53 Å, 2 Ga at 2.54 Å and 6 As at 2.84 to 2.88 Å.", "At a charge of −2 it can rearrange, but the best such structure that was found misses being stable by 0.35 eV where it comes nearest: it has 2 Al at 2.41 to 2.53 Å, 2 Ga at 2.44 to 2.47 Å and 3 As at 2.47 to 2.51 Å, and one Al atom has moved 1.4 Å towards it.", "The defect's own relaxation in DD-RSH-CAM gained 0.03 eV at +4, 0.02 eV at +3, 0.02 eV at +2, 0.01 eV at +1, 0.01 eV at 0, 0.02 eV at −1 and 0.04 eV at −2.", "At a charge of +1 the defect can capture an electron from the conduction-band bottom, which frees 1.31 eV. The atoms then move, by 2.9 amu^½ Å in mass-weighted distance, and give 0.23 eV to phonons, so the emission peaks at 1.08 eV. Of that relaxation, 0.03 eV is the correction for the cell's size, mostly for the ions' polarisation beyond it. The motion and its forces are only those within the cell. By the forces that set off that motion, the phonons' mean energy is 24 meV, and so the Huang–Rhys factor is 9.2. That makes the band 0.18 eV wide at half its height in the cold, and 0.26 eV at 300 K. The two states' parabolas cross 1.3 eV up, which is the classical barrier to capture without light. Any error in DD-RSH-CAM's gap passes into these energies. Stiff modes rule the phonons' mean energy, so the Huang–Rhys factor is a lower bound. This isn't the light of a transition within Ru's own d or f shells, which wasn't calculated. This hybrid's light, as it's calculated here, wasn't checked against measurement.", "Where Ru has a partly filled d or f shell, its levels are less sure, since its starting structures and spins come from semilocal functionals, and a hybrid too can misplace such a shell."]}, "run_times": ["HSE06 single point, with a search for lower states, in our DFT code, 2 runs (48 to 49 atoms): 235 to 259 s each on 8 vCPUs (AMD EPYC, Intel Xeon).", "HSE06 relaxation, with a search for lower states, in our DFT code, 9 runs (48 to 49 atoms): 103 to 1,372 s each on 8 vCPUs (AMD EPYC, Intel Xeon).", "HSE06 band edges of the host in our DFT code, 2 runs (4 atoms): 6 to 10 s each on 16 vCPUs (AMD EPYC, Intel Xeon).", "HSE06 relaxation of the host's own cell in our DFT code (4 atoms): 9 s on 8 vCPUs (AMD EPYC).", "DD-RSH-CAM single point, with a search for lower states, in our DFT code, 2 runs (48 to 49 atoms): 261 to 351 s each on 8 vCPUs (AMD EPYC).", "DD-RSH-CAM relaxation, with a search for lower states, in our DFT code, 9 runs (48 to 49 atoms): 252 to 1,126 s each on 8 vCPUs (AMD EPYC, Intel Xeon).", "DD-RSH-CAM band edges of the host in our DFT code, 2 runs (4 atoms): 14 to 33 s each on 16 vCPUs (AMD EPYC, Intel Xeon).", "DD-RSH-CAM relaxation of the host's own cell in our DFT code (4 atoms): 11 s on 8 vCPUs (AMD EPYC).", "HSE06 single point of a reference in our DFT code (2 atoms): 35 s on 8 vCPUs (AMD EPYC).", "r²SCAN single point, with a search for lower states, in our DFT code, 5 runs (48 to 49 atoms): 46 to 183 s each on 8 vCPUs (AMD EPYC, Intel Xeon).", "r²SCAN single point of a reference in our DFT code (2 atoms): 6 s on 8 vCPUs (AMD EPYC).", "G₀W₀ of the host in our DFT code (4 atoms): 11 s on 16 vCPUs (AMD EPYC).", "G₀W₀ of a doped supercell in our DFT code (49 atoms): 73 s on 16 vCPUs (AMD EPYC)."]}